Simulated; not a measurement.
{"series": "A film of polar (Pca2₁) ZrO₂ (001), 10 cation planes thick, at the polar bulk's lattice, between two like electrodes", "what_changes": "both electrodes", "about": "These values are gathered from the members' own records, and the series may have further members that aren't given here. A pair of members is compared in the methods that have both. The methods disagree on it if two put it in opposite orders, each by more than any stated margin, and it's otherwise too close to tell if one is within that margin. Signs are counted likewise. A percentage is null where the mean size is within the margin. Agreement between methods doesn't show that they're right.", "quantities": [{"quantity": "the electron barrier at the top electrode, with the polarisation pointing towards it, with HSE06's band edges, in eV", "methods_and_checks": ["Each is a shorted, periodic stack at 0 K, relaxed in r²SCAN+rVV10 in VASP from one domain, with interfaces that the learned potential PET-MAD proposed. The other methods are single points on that structure. The electrodes are strained onto the film, by amounts and in cells that can differ between members. An alloy is one ordered arrangement. A stack with an electrode of pure Fe, Co or Ni has collinear spin, and any other has no spin, even if it's magnetic. A barrier is the distance from the Fermi level to the film's band edge, extrapolated to its outermost cations along the straight line of the electrostatic potential at its middle's atoms, whose slope is the field. In a polar (001) fluorite that line is fitted with a tail from each face, which falls to 31% a plane, so its field is the one that the middle would have without the faces' distortions. The values with HSE06's edges are r²SCAN+rVV10's, moved by HSE06's shift of the edge in the film's bulk, so for one bulk their changes are r²SCAN+rVV10's own. These ideal interfaces miss our marks against measured ones, which are rough, oxidised and full of defects. Our 52 barriers with HSE06's edges are a mean of 0.6 eV (28%) off, counting three that we couldn't calculate as wholly wrong, and their changes between electrodes 0.47 eV (94%), with 71% of signs right. In GaN the Fermi level always came out too near the valence band, by up to 1.2 eV. In our own tests, HSE06 in the whole stack differed from its edges alone by a mean of 0.15 eV, and by up to 0.7 (25%). An electrode twice as thick moved two stacks' barriers by up to 0.07 eV (3%), and Quantum ESPRESSO matched VASP's PBEsol barriers to a mean of 0.01 eV (under 1%). Faces of nearly the same energy can have very different barriers, and the search can miss a lower one. Between HfO₂, Hf₀.₅Zr₀.₅O₂ and ZrO₂ on one electrode, beyond the usual shift between those films, 30% of the barriers differed by over 0.25 eV (14% of their mean), and the worst by 2.5 eV, which can reverse the change on switching. So such a difference may come from the face that was found, and not from the film or electrode."], "members": [{"member": "Mo(110)", "note": "Its cell has 80 Å², with an electrode strained by up to 3%. The film is reconstructed at the face that the polarisation points towards, which can move a barrier by several tenths of an eV.", "HSE06's edges on r²SCAN+rVV10's line-up": 1.81}, {"member": "Ti-ended TiN(111)", "note": "Its cell has 80 Å², with an electrode strained by up to 2%. The film is reconstructed at the face that the polarisation points towards, which can move a barrier by several tenths of an eV. It has doubts on carriers that may spill into the film in r²SCAN+rVV10 and a barrier that electrons in the film probably pin.", "HSE06's edges on r²SCAN+rVV10's line-up": 0.62}, {"member": "W(110)", "note": "Its cell has 80 Å², with an electrode strained by up to 3%.", "HSE06's edges on r²SCAN+rVV10's line-up": 2.32}]}, {"quantity": "the electron barrier at the top electrode, with the polarisation pointing towards it, in eV", "methods_and_checks": ["Each is a shorted, periodic stack at 0 K, relaxed in r²SCAN+rVV10 in VASP from one domain, with interfaces that the learned potential PET-MAD proposed. The other methods are single points on that structure. The electrodes are strained onto the film, by amounts and in cells that can differ between members. An alloy is one ordered arrangement. A stack with an electrode of pure Fe, Co or Ni has collinear spin, and any other has no spin, even if it's magnetic. A barrier is the distance from the Fermi level to the film's band edge, extrapolated to its outermost cations along the straight line of the electrostatic potential at its middle's atoms, whose slope is the field. In a polar (001) fluorite that line is fitted with a tail from each face, which falls to 31% a plane, so its field is the one that the middle would have without the faces' distortions. These ideal interfaces miss our marks against measured ones, which are rough, oxidised and full of defects. Our 52 barriers with HSE06's edges are a mean of 0.6 eV (28%) off, counting three that we couldn't calculate as wholly wrong, and their changes between electrodes 0.47 eV (94%), with 71% of signs right. In GaN the Fermi level always came out too near the valence band, by up to 1.2 eV. In our own tests, HSE06 in the whole stack differed from its edges alone by a mean of 0.15 eV, and by up to 0.7 (25%). An electrode twice as thick moved two stacks' barriers by up to 0.07 eV (3%), and Quantum ESPRESSO matched VASP's PBEsol barriers to a mean of 0.01 eV (under 1%). Faces of nearly the same energy can have very different barriers, and the search can miss a lower one. Between HfO₂, Hf₀.₅Zr₀.₅O₂ and ZrO₂ on one electrode, beyond the usual shift between those films, 30% of the barriers differed by over 0.25 eV (14% of their mean), and the worst by 2.5 eV, which can reverse the change on switching. So such a difference may come from the face that was found, and not from the film or electrode."], "members": [{"member": "Mo(110)", "note": "Its cell has 80 Å², with an electrode strained by up to 3%. The film is reconstructed at the face that the polarisation points towards, which can move a barrier by several tenths of an eV.", "r²SCAN+rVV10": 1.4, "PBEsol": 1.17, "LDA": 1.13, "RPBE": 1.23, "TASK": 1.69}, {"member": "Ti-ended TiN(111)", "note": "Its cell has 80 Å², with an electrode strained by up to 2%. The film is reconstructed at the face that the polarisation points towards, which can move a barrier by several tenths of an eV. It has doubts on carriers that may spill into the film in r²SCAN+rVV10 and a barrier that electrons in the film probably pin.", "r²SCAN+rVV10": 0.21, "PBEsol": 0.21, "LDA": 0.21, "RPBE": 0.18, "TASK": 0.11}, {"member": "W(110)", "note": "Its cell has 80 Å², with an electrode strained by up to 3%.", "r²SCAN+rVV10": 1.91, "PBEsol": 1.62, "LDA": 1.57, "RPBE": 1.69, "TASK": 2.25}], "agreement": {"margin": 0.05, "all methods": {"on_each_member's_sign": {"agree": 3, "disagree": 0}, "on_each_pair's_order": {"agree": 3, "disagree": 0}}, "PBEsol against r²SCAN+rVV10": {"on_each_member's_sign": {"agree": 3, "disagree": 0}, "on_each_pair's_order": {"agree": 3, "disagree": 0}, "mean_difference": -0.173, "mean_absolute_difference_as_percent_of_the_mean_size": 14.8, "mean_absolute_difference_in_changes_between_members_as_percent_of_their_mean_size": 17.1}, "LDA against r²SCAN+rVV10": {"on_each_member's_sign": {"agree": 3, "disagree": 0}, "on_each_pair's_order": {"agree": 3, "disagree": 0}, "mean_difference": -0.203, "mean_absolute_difference_as_percent_of_the_mean_size": 17.3, "mean_absolute_difference_in_changes_between_members_as_percent_of_their_mean_size": 20.0}, "RPBE against r²SCAN+rVV10": {"on_each_member's_sign": {"agree": 3, "disagree": 0}, "on_each_pair's_order": {"agree": 3, "disagree": 0}, "mean_difference": -0.14, "mean_absolute_difference_as_percent_of_the_mean_size": 11.9, "mean_absolute_difference_in_changes_between_members_as_percent_of_their_mean_size": 11.2}, "TASK against r²SCAN+rVV10": {"on_each_member's_sign": {"agree": 3, "disagree": 0}, "on_each_pair's_order": {"agree": 3, "disagree": 0}, "mean_difference": 0.177, "mean_absolute_difference_as_percent_of_the_mean_size": 20.7, "mean_absolute_difference_in_changes_between_members_as_percent_of_their_mean_size": 25.9}}}, {"quantity": "the electron barrier at the top electrode, with the polarisation pointing away from it, with HSE06's band edges, in eV", "methods_and_checks": ["Each is a shorted, periodic stack at 0 K, relaxed in r²SCAN+rVV10 in VASP from one domain, with interfaces that the learned potential PET-MAD proposed. The other methods are single points on that structure. The electrodes are strained onto the film, by amounts and in cells that can differ between members. An alloy is one ordered arrangement. A stack with an electrode of pure Fe, Co or Ni has collinear spin, and any other has no spin, even if it's magnetic. A barrier is the distance from the Fermi level to the film's band edge, extrapolated to its outermost cations along the straight line of the electrostatic potential at its middle's atoms, whose slope is the field. In a polar (001) fluorite that line is fitted with a tail from each face, which falls to 31% a plane, so its field is the one that the middle would have without the faces' distortions. The values with HSE06's edges are r²SCAN+rVV10's, moved by HSE06's shift of the edge in the film's bulk, so for one bulk their changes are r²SCAN+rVV10's own. These ideal interfaces miss our marks against measured ones, which are rough, oxidised and full of defects. Our 52 barriers with HSE06's edges are a mean of 0.6 eV (28%) off, counting three that we couldn't calculate as wholly wrong, and their changes between electrodes 0.47 eV (94%), with 71% of signs right. In GaN the Fermi level always came out too near the valence band, by up to 1.2 eV. In our own tests, HSE06 in the whole stack differed from its edges alone by a mean of 0.15 eV, and by up to 0.7 (25%). An electrode twice as thick moved two stacks' barriers by up to 0.07 eV (3%), and Quantum ESPRESSO matched VASP's PBEsol barriers to a mean of 0.01 eV (under 1%). Faces of nearly the same energy can have very different barriers, and the search can miss a lower one. Between HfO₂, Hf₀.₅Zr₀.₅O₂ and ZrO₂ on one electrode, beyond the usual shift between those films, 30% of the barriers differed by over 0.25 eV (14% of their mean), and the worst by 2.5 eV, which can reverse the change on switching. So such a difference may come from the face that was found, and not from the film or electrode."], "members": [{"member": "Mo(110)", "note": "Its cell has 80 Å², with an electrode strained by up to 3%. The film is reconstructed at the face that the polarisation points towards, which can move a barrier by several tenths of an eV.", "HSE06's edges on r²SCAN+rVV10's line-up": 1.84}, {"member": "Ti-ended TiN(111)", "note": "Its cell has 80 Å², with an electrode strained by up to 2%. The film is reconstructed at the face that the polarisation points towards, which can move a barrier by several tenths of an eV. It has doubts on carriers that may spill into the film in r²SCAN+rVV10 and a barrier that electrons in the film probably pin.", "HSE06's edges on r²SCAN+rVV10's line-up": 1.31}, {"member": "W(110)", "note": "Its cell has 80 Å², with an electrode strained by up to 3%.", "HSE06's edges on r²SCAN+rVV10's line-up": 2.02}]}, {"quantity": "the electron barrier at the top electrode, with the polarisation pointing away from it, in eV", "methods_and_checks": ["Each is a shorted, periodic stack at 0 K, relaxed in r²SCAN+rVV10 in VASP from one domain, with interfaces that the learned potential PET-MAD proposed. The other methods are single points on that structure. The electrodes are strained onto the film, by amounts and in cells that can differ between members. An alloy is one ordered arrangement. A stack with an electrode of pure Fe, Co or Ni has collinear spin, and any other has no spin, even if it's magnetic. A barrier is the distance from the Fermi level to the film's band edge, extrapolated to its outermost cations along the straight line of the electrostatic potential at its middle's atoms, whose slope is the field. In a polar (001) fluorite that line is fitted with a tail from each face, which falls to 31% a plane, so its field is the one that the middle would have without the faces' distortions. These ideal interfaces miss our marks against measured ones, which are rough, oxidised and full of defects. Our 52 barriers with HSE06's edges are a mean of 0.6 eV (28%) off, counting three that we couldn't calculate as wholly wrong, and their changes between electrodes 0.47 eV (94%), with 71% of signs right. In GaN the Fermi level always came out too near the valence band, by up to 1.2 eV. In our own tests, HSE06 in the whole stack differed from its edges alone by a mean of 0.15 eV, and by up to 0.7 (25%). An electrode twice as thick moved two stacks' barriers by up to 0.07 eV (3%), and Quantum ESPRESSO matched VASP's PBEsol barriers to a mean of 0.01 eV (under 1%). Faces of nearly the same energy can have very different barriers, and the search can miss a lower one. Between HfO₂, Hf₀.₅Zr₀.₅O₂ and ZrO₂ on one electrode, beyond the usual shift between those films, 30% of the barriers differed by over 0.25 eV (14% of their mean), and the worst by 2.5 eV, which can reverse the change on switching. So such a difference may come from the face that was found, and not from the film or electrode."], "members": [{"member": "Mo(110)", "note": "Its cell has 80 Å², with an electrode strained by up to 3%. The film is reconstructed at the face that the polarisation points towards, which can move a barrier by several tenths of an eV.", "r²SCAN+rVV10": 1.43, "PBEsol": 1.2, "LDA": 1.16, "RPBE": 1.25, "TASK": 1.71}, {"member": "Ti-ended TiN(111)", "note": "Its cell has 80 Å², with an electrode strained by up to 2%. The film is reconstructed at the face that the polarisation points towards, which can move a barrier by several tenths of an eV. It has doubts on carriers that may spill into the film in r²SCAN+rVV10 and a barrier that electrons in the film probably pin.", "r²SCAN+rVV10": 0.9, "PBEsol": 0.77, "LDA": 0.75, "RPBE": 0.79, "TASK": 1.07}, {"member": "W(110)", "note": "Its cell has 80 Å², with an electrode strained by up to 3%.", "r²SCAN+rVV10": 1.61, "PBEsol": 1.35, "LDA": 1.31, "RPBE": 1.41, "TASK": 1.92}], "agreement": {"margin": 0.05, "all methods": {"on_each_member's_sign": {"agree": 3, "disagree": 0}, "on_each_pair's_order": {"agree": 3, "disagree": 0}}, "PBEsol against r²SCAN+rVV10": {"on_each_member's_sign": {"agree": 3, "disagree": 0}, "on_each_pair's_order": {"agree": 3, "disagree": 0}, "mean_difference": -0.207, "mean_absolute_difference_as_percent_of_the_mean_size": 15.7, "mean_absolute_difference_in_changes_between_members_as_percent_of_their_mean_size": 18.3}, "LDA against r²SCAN+rVV10": {"on_each_member's_sign": {"agree": 3, "disagree": 0}, "on_each_pair's_order": {"agree": 3, "disagree": 0}, "mean_difference": -0.24, "mean_absolute_difference_as_percent_of_the_mean_size": 18.3, "mean_absolute_difference_in_changes_between_members_as_percent_of_their_mean_size": 21.1}, "RPBE against r²SCAN+rVV10": {"on_each_member's_sign": {"agree": 3, "disagree": 0}, "on_each_pair's_order": {"agree": 3, "disagree": 0}, "mean_difference": -0.163, "mean_absolute_difference_as_percent_of_the_mean_size": 12.4, "mean_absolute_difference_in_changes_between_members_as_percent_of_their_mean_size": 12.7}, "TASK against r²SCAN+rVV10": {"on_each_member's_sign": {"agree": 3, "disagree": 0}, "on_each_pair's_order": {"agree": 3, "disagree": 0}, "mean_difference": 0.253, "mean_absolute_difference_as_percent_of_the_mean_size": 19.3, "mean_absolute_difference_in_changes_between_members_as_percent_of_their_mean_size": 19.7}}}, {"quantity": "the upward polarisation in the film's middle, as a share of the bulk's at the same strain, after relaxing from the upward state", "methods_and_checks": ["Each is a shorted, periodic stack at 0 K, relaxed in r²SCAN+rVV10 in VASP from one domain, with interfaces that the learned potential PET-MAD proposed. The other methods are single points on that structure. The electrodes are strained onto the film, by amounts and in cells that can differ between members. An alloy is one ordered arrangement. A stack with an electrode of pure Fe, Co or Ni has collinear spin, and any other has no spin, even if it's magnetic. The barriers' changes on switching also miss our mark. Eight are a mean of 0.7 eV (130%) from measured ones, which is worse than guessing no change. SrRuO₃'s screening length on BaTiO₃ is 2.1 and 3.4 times two measured ones. An electrode twice as thick moved two stacks' changes by 0.05 eV (14 and 10%). Faces of nearly the same energy can have very different barriers, and the search can miss a lower one. Between HfO₂, Hf₀.₅Zr₀.₅O₂ and ZrO₂ on one electrode, beyond the usual shift between those films, 30% of the barriers differed by over 0.25 eV (14% of their mean), and the worst by 2.5 eV, which can reverse the change on switching. So such a difference may come from the face that was found, and not from the film or electrode."], "members": [{"member": "Mo(110)", "note": "Its cell has 80 Å², with an electrode strained by up to 3%. The film is reconstructed at the face that the polarisation points towards, which can move a barrier by several tenths of an eV.", "r²SCAN+rVV10": 0.99}, {"member": "Ti-ended TiN(111)", "note": "Its cell has 80 Å², with an electrode strained by up to 2%. The film is reconstructed at the face that the polarisation points towards, which can move a barrier by several tenths of an eV. It has doubts on carriers that may spill into the film in r²SCAN+rVV10 and a barrier that electrons in the film probably pin.", "r²SCAN+rVV10": 0.89}, {"member": "W(110)", "note": "Its cell has 80 Å², with an electrode strained by up to 3%.", "r²SCAN+rVV10": 1.04}]}, {"quantity": "the top electrode's electron barrier with the polarisation pointing away from it, less that with it pointing towards it, in eV", "methods_and_checks": ["Each is a shorted, periodic stack at 0 K, relaxed in r²SCAN+rVV10 in VASP from one domain, with interfaces that the learned potential PET-MAD proposed. The other methods are single points on that structure. The electrodes are strained onto the film, by amounts and in cells that can differ between members. An alloy is one ordered arrangement. A stack with an electrode of pure Fe, Co or Ni has collinear spin, and any other has no spin, even if it's magnetic. A barrier is the distance from the Fermi level to the film's band edge, extrapolated to its outermost cations along the straight line of the electrostatic potential at its middle's atoms, whose slope is the field. In a polar (001) fluorite that line is fitted with a tail from each face, which falls to 31% a plane, so its field is the one that the middle would have without the faces' distortions. A cubic electrode on a perovskite starts from one registry in both polarities, and otherwise each polarity has its own lowest interfaces. A change in their bonding can outweigh the imperfect screening, and reverse the sign. The barriers' changes on switching also miss our mark. Eight are a mean of 0.7 eV (130%) from measured ones, which is worse than guessing no change. SrRuO₃'s screening length on BaTiO₃ is 2.1 and 3.4 times two measured ones. An electrode twice as thick moved two stacks' changes by 0.05 eV (14 and 10%). Faces of nearly the same energy can have very different barriers, and the search can miss a lower one. Between HfO₂, Hf₀.₅Zr₀.₅O₂ and ZrO₂ on one electrode, beyond the usual shift between those films, 30% of the barriers differed by over 0.25 eV (14% of their mean), and the worst by 2.5 eV, which can reverse the change on switching. So such a difference may come from the face that was found, and not from the film or electrode."], "members": [{"member": "Mo(110)", "note": "Its cell has 80 Å², with an electrode strained by up to 3%. The film is reconstructed at the face that the polarisation points towards, which can move a barrier by several tenths of an eV.", "r²SCAN+rVV10": 0.03, "PBEsol": 0.03, "LDA": 0.03, "RPBE": 0.02, "TASK": 0.02}, {"member": "Ti-ended TiN(111)", "note": "Its cell has 80 Å², with an electrode strained by up to 2%. The film is reconstructed at the face that the polarisation points towards, which can move a barrier by several tenths of an eV. It has doubts on carriers that may spill into the film in r²SCAN+rVV10 and a barrier that electrons in the film probably pin.", "r²SCAN+rVV10": 0.69, "PBEsol": 0.55, "LDA": 0.53, "RPBE": 0.61, "TASK": 0.96}, {"member": "W(110)", "note": "Its cell has 80 Å², with an electrode strained by up to 3%.", "r²SCAN+rVV10": -0.29, "PBEsol": -0.27, "LDA": -0.26, "RPBE": -0.28, "TASK": -0.32}], "agreement": {"margin": 0.05, "all methods": {"on_each_member's_sign": {"agree": 2, "disagree": 0, "too_close_to_tell": 1}, "on_each_pair's_order": {"agree": 3, "disagree": 0}}, "PBEsol against r²SCAN+rVV10": {"on_each_member's_sign": {"agree": 2, "disagree": 0, "too_close_to_tell": 1}, "on_each_pair's_order": {"agree": 3, "disagree": 0}, "mean_difference": -0.04, "mean_absolute_difference_as_percent_of_the_mean_size": 15.8, "mean_absolute_difference_in_changes_between_members_as_percent_of_their_mean_size": 16.3}, "LDA against r²SCAN+rVV10": {"on_each_member's_sign": {"agree": 2, "disagree": 0, "too_close_to_tell": 1}, "on_each_pair's_order": {"agree": 3, "disagree": 0}, "mean_difference": -0.0433, "mean_absolute_difference_as_percent_of_the_mean_size": 18.8, "mean_absolute_difference_in_changes_between_members_as_percent_of_their_mean_size": 19.4}, "RPBE against r²SCAN+rVV10": {"on_each_member's_sign": {"agree": 2, "disagree": 0, "too_close_to_tell": 1}, "on_each_pair's_order": {"agree": 3, "disagree": 0}, "mean_difference": -0.0267, "mean_absolute_difference_as_percent_of_the_mean_size": 9.9, "mean_absolute_difference_in_changes_between_members_as_percent_of_their_mean_size": 9.2}, "TASK against r²SCAN+rVV10": {"on_each_member's_sign": {"agree": 2, "disagree": 0, "too_close_to_tell": 1}, "on_each_pair's_order": {"agree": 3, "disagree": 0}, "mean_difference": 0.0767, "mean_absolute_difference_as_percent_of_the_mean_size": 30.7, "mean_absolute_difference_in_changes_between_members_as_percent_of_their_mean_size": 30.6}}}, {"quantity": "the top electrode's effective screening length, in Å", "methods_and_checks": ["Each is a shorted, periodic stack at 0 K, relaxed in r²SCAN+rVV10 in VASP from one domain, with interfaces that the learned potential PET-MAD proposed. The other methods are single points on that structure. The electrodes are strained onto the film, by amounts and in cells that can differ between members. An alloy is one ordered arrangement. A stack with an electrode of pure Fe, Co or Ni has collinear spin, and any other has no spin, even if it's magnetic. A barrier is the distance from the Fermi level to the film's band edge, extrapolated to its outermost cations along the straight line of the electrostatic potential at its middle's atoms, whose slope is the field. In a polar (001) fluorite that line is fitted with a tail from each face, which falls to 31% a plane, so its field is the one that the middle would have without the faces' distortions. The effective screening length is ε₀ times the barrier's change on switching, over the displacement field's. A cubic electrode on a perovskite starts from one registry in both polarities, and otherwise each polarity has its own lowest interfaces. A change in their bonding can outweigh the imperfect screening, and reverse the sign. The barriers' changes on switching also miss our mark. Eight are a mean of 0.7 eV (130%) from measured ones, which is worse than guessing no change. SrRuO₃'s screening length on BaTiO₃ is 2.1 and 3.4 times two measured ones. An electrode twice as thick moved two stacks' changes by 0.05 eV (14 and 10%). Faces of nearly the same energy can have very different barriers, and the search can miss a lower one. Between HfO₂, Hf₀.₅Zr₀.₅O₂ and ZrO₂ on one electrode, beyond the usual shift between those films, 30% of the barriers differed by over 0.25 eV (14% of their mean), and the worst by 2.5 eV, which can reverse the change on switching. So such a difference may come from the face that was found, and not from the film or electrode."], "members": [{"member": "Mo(110)", "note": "Its cell has 80 Å², with an electrode strained by up to 3%. The film is reconstructed at the face that the polarisation points towards, which can move a barrier by several tenths of an eV.", "r²SCAN+rVV10": 0.003}, {"member": "Ti-ended TiN(111)", "note": "Its cell has 80 Å², with an electrode strained by up to 2%. The film is reconstructed at the face that the polarisation points towards, which can move a barrier by several tenths of an eV. It has doubts on carriers that may spill into the film in r²SCAN+rVV10 and a barrier that electrons in the film probably pin.", "r²SCAN+rVV10": 0.066}, {"member": "W(110)", "note": "Its cell has 80 Å², with an electrode strained by up to 3%.", "r²SCAN+rVV10": -0.023}]}, {"quantity": "the field along the polarisation, in MV/cm", "methods_and_checks": ["Each is a shorted, periodic stack at 0 K, relaxed in r²SCAN+rVV10 in VASP from one domain, with interfaces that the learned potential PET-MAD proposed. The other methods are single points on that structure. The electrodes are strained onto the film, by amounts and in cells that can differ between members. An alloy is one ordered arrangement. A stack with an electrode of pure Fe, Co or Ni has collinear spin, and any other has no spin, even if it's magnetic. A barrier is the distance from the Fermi level to the film's band edge, extrapolated to its outermost cations along the straight line of the electrostatic potential at its middle's atoms, whose slope is the field. In a polar (001) fluorite that line is fitted with a tail from each face, which falls to 31% a plane, so its field is the one that the middle would have without the faces' distortions. A cubic electrode on a perovskite starts from one registry in both polarities, and otherwise each polarity has its own lowest interfaces. A change in their bonding can outweigh the imperfect screening, and reverse the sign. The barriers' changes on switching also miss our mark. Eight are a mean of 0.7 eV (130%) from measured ones, which is worse than guessing no change. SrRuO₃'s screening length on BaTiO₃ is 2.1 and 3.4 times two measured ones. An electrode twice as thick moved two stacks' changes by 0.05 eV (14 and 10%). Faces of nearly the same energy can have very different barriers, and the search can miss a lower one. Between HfO₂, Hf₀.₅Zr₀.₅O₂ and ZrO₂ on one electrode, beyond the usual shift between those films, 30% of the barriers differed by over 0.25 eV (14% of their mean), and the worst by 2.5 eV, which can reverse the change on switching. So such a difference may come from the face that was found, and not from the film or electrode."], "members": [{"member": "Mo(110)", "note": "Its cell has 80 Å², with an electrode strained by up to 3%. The film is reconstructed at the face that the polarisation points towards, which can move a barrier by several tenths of an eV.", "r²SCAN+rVV10": -0.14, "PBEsol": -0.12, "LDA": -0.14, "RPBE": -0.1, "TASK": -0.11}, {"member": "Ti-ended TiN(111)", "note": "Its cell has 80 Å², with an electrode strained by up to 2%. The film is reconstructed at the face that the polarisation points towards, which can move a barrier by several tenths of an eV. It has doubts on carriers that may spill into the film in r²SCAN+rVV10 and a barrier that electrons in the film probably pin.", "r²SCAN+rVV10": -3.06, "PBEsol": -2.44, "LDA": -2.35, "RPBE": -2.7, "TASK": -4.23}, {"member": "W(110)", "note": "Its cell has 80 Å², with an electrode strained by up to 3%.", "r²SCAN+rVV10": 1.29, "PBEsol": 1.17, "LDA": 1.14, "RPBE": 1.24, "TASK": 1.43}], "agreement": {"margin": 0.3, "all methods": {"on_each_member's_sign": {"agree": 2, "disagree": 0, "too_close_to_tell": 1}, "on_each_pair's_order": {"agree": 3, "disagree": 0}}, "PBEsol against r²SCAN+rVV10": {"on_each_member's_sign": {"agree": 2, "disagree": 0, "too_close_to_tell": 1}, "on_each_pair's_order": {"agree": 3, "disagree": 0}, "mean_difference": 0.173, "mean_absolute_difference_as_percent_of_the_mean_size": 16.9, "mean_absolute_difference_in_changes_between_members_as_percent_of_their_mean_size": 17.0}, "LDA against r²SCAN+rVV10": {"on_each_member's_sign": {"agree": 2, "disagree": 0, "too_close_to_tell": 1}, "on_each_pair's_order": {"agree": 3, "disagree": 0}, "mean_difference": 0.187, "mean_absolute_difference_as_percent_of_the_mean_size": 19.2, "mean_absolute_difference_in_changes_between_members_as_percent_of_their_mean_size": 19.8}, "RPBE against r²SCAN+rVV10": {"on_each_member's_sign": {"agree": 2, "disagree": 0, "too_close_to_tell": 1}, "on_each_pair's_order": {"agree": 3, "disagree": 0}, "mean_difference": 0.117, "mean_absolute_difference_as_percent_of_the_mean_size": 10.0, "mean_absolute_difference_in_changes_between_members_as_percent_of_their_mean_size": 9.4}, "TASK against r²SCAN+rVV10": {"on_each_member's_sign": {"agree": 2, "disagree": 0, "too_close_to_tell": 1}, "on_each_pair's_order": {"agree": 3, "disagree": 0}, "mean_difference": -0.333, "mean_absolute_difference_as_percent_of_the_mean_size": 29.8, "mean_absolute_difference_in_changes_between_members_as_percent_of_their_mean_size": 30.1}}}]}